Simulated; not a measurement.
{"reaction": "BEt3 + H2O → BEt2(OH) + C2H6", "what": "Exchange of Et in triethylborane with H2O, in the gas", "ligands": {"Et": "ethyl", "OH": "hydroxo"}, "about": "Each species is calculated as one uncharged molecule in vacuum, in its lowest form found, whatever its form in a real solid, liquid or vapour. Molecules are chosen to fill series, and some have never been made.", "series": ["Exchange of Et in MEt3 with H2O, in the gas", "Exchange of X in BX3 with H2O, in the gas", "Exchange of Et in BEt3 with a co-reactant, in the gas"], "method": {"program": "The DFT code, in Gaussian basis sets, with all electrons and scalar relativity (X2C).", "structures": "Shapes, conformers and spins were searched with the learned potential OrbMol-v2. The lowest few of each spin were then relaxed in PBE0-D3(BJ), which also gave the harmonic vibrations. That used x2c-TZVPPall on C and H, and the energies' basis on other atoms.", "energies": "Single points on those structures, each with a search for lower electronic states, in x2c-TZVPPall (quadruple zeta from K on) with added diffuse functions, and with no counterpoise correction. Open shells are unrestricted, and so is a singlet where that lowers it. Each species has the spin that is lowest in ωB97M-V, which is the main method. ωB97M(2) is a double hybrid.", "CCSD(T)": "On restricted Hartree–Fock orbitals, in x2c-TZVPPall, plus MP2's change on going to x2c-QZVPPall with added diffuse functions. Hf to Hg instead have cc-pwCVTZ-PP and cc-pwCVQZ-PP, with core potentials. The valence is correlated, with any shells just under it, and the rest is frozen. It isn't extrapolated to a complete basis.", "thermal_terms": "An ideal gas at 1 bar, of rigid rotors with PBE0-D3(BJ)'s unscaled harmonic vibrations. The entropy of modes under about 100 cm⁻¹ is damped by Grimme's formula. Only one conformer counts, so entropies and free energies of floppy molecules are rough. All the methods share these terms, and the spin–orbit shift.", "charges_and_bond_orders": "Intrinsic charges and spin populations come from the DFT code's own form of intrinsic atomic orbitals, and bond orders are Wiberg–Mayer indices in similar orbitals.", "spin_orbit_coupling": "Only degenerate radicals' first-order lowering is counted, from their PBE0 orbitals, or for a free atom from the DFT code's built-in PBE atom."}, "check_against_measurements": "On 30 measured exchange enthalpies (nearly all the mean, per ligand, of replacing all of a centre's halides, methyls or hydrides with HF or water), ωB97M-V is off by a mean of 5 kJ/mol (11%), and passes the marks that were set beforehand. Its changes between like molecules are 19% off, and 58 of the 58 clear ones have the right sign. The other methods' mean errors are PBE0-D3(BJ) 15% on 32, r²SCAN-D4 10% on 32, ωB97M(2) 9.7%, CCSD(T) 7.6%. Cases that the two ωB97M functionals were probably fitted to don't count for those.", "check_of_the_search": "Of 139 random reactions that were searched again, with 2.5 times the effort and other random starts, 0 of 263 species and 2 of 32 saddles came out over 4 kJ/mol lower. The largest fall in a barrier was 41 kJ/mol (13%). The reaction enthalpies moved by a mean of 0.1 kJ/mol (0.04%). That leaves out 1 whose repeat hadn't ended.", "products_less_reactants": {"enthalpy_at_298_K_kJ_per_mol": {"ωB97M-V": -133.3, "PBE0-D3(BJ)": -130.4, "r²SCAN-D4": -137.0, "ωB97M(2)": -136.1, "CCSD(T)": -134.9}, "agreement": "The 5 values agree on its sign. They span 7 kJ/mol, or 5% of ωB97M-V's.", "its_parts_kJ_per_mol": {"ωB97M-V electronic energy": -140.0, "spin–orbit shift": 0.0, "PBE0-D3(BJ) zero-point energy": 10.6, "heating to 298 K": -3.9}, "PBE0-D3(BJ)_entropy_at_298_K_J_per_mol_K": 8, "ωB97M-V_Gibbs_energy_at_1_bar_kJ_per_mol": {"298 K": -136, "500 K": -138, "700 K": -139}, "D3(BJ)_dispersion's_part_of_PBE0's_value_kJ_per_mol": 7.2}, "barrier": {"path": "One step, in the reactant's spin, in which one molecule of the co-reactant binds to the centre, and passes a hydrogen to the leaving ligand's donor atom. No other mechanism was searched, and one may be faster. Any complex of the two reactants isn't calculated here. Where a Lewis acid meets a base such as NH3 or H2O, the barrier from their complex can be higher by 100 kJ/mol or more.", "search": "It's the lowest found in 32 tries with the learned potential OrbMol-v2, refined in PBE0-D3(BJ). Only the potential's own saddle, which lies close by, was followed downhill to both sides.", "check_against_measurements": "This kind of step is unchecked, as the check had no such case. A check on 9 measured activation energies (of β-hydride elimination from alkyls of B, Al and Ga, and of the decay of SiH4, Si2H6 and GeH4) missed its marks, as only 5 gave a saddle in PBE0. With ωB97M-V added for such saddles, 9 of the same cases give one, and ωB97M-V is off by a mean of 10 kJ/mol (6.3%), and most on Si2H6, whose saddle lies under its products. Its changes between like molecules are 83% off, and too few are clear for a verdict.", "from_the_separate_reactants_to_the_saddle_without_tunnelling": {"enthalpy_at_298_K_kJ_per_mol": {"ωB97M-V": 86.9, "PBE0-D3(BJ)": 75.5, "r²SCAN-D4": 71.8, "ωB97M(2)": 88.4, "CCSD(T)": 88.5}, "agreement": "The 5 values agree on its sign. They span 17 kJ/mol, or 19% of ωB97M-V's.", "its_parts_kJ_per_mol": {"ωB97M-V electronic energy": 88.1, "spin–orbit shift": 0.0, "PBE0-D3(BJ) zero-point energy": 6.2, "heating to 298 K": -7.4}, "PBE0-D3(BJ)_entropy_at_298_K_J_per_mol_K": -157, "ωB97M-V_Gibbs_energy_at_1_bar_kJ_per_mol": {"298 K": 134, "500 K": 165, "700 K": 196}, "D3(BJ)_dispersion's_part_of_PBE0's_value_kJ_per_mol": -11.0}, "saddle_in_PBE0-D3(BJ)": {"imaginary_wavenumber_cm⁻¹": 1308, "breaking": [{"bond": "O–H", "length_Å": 1.223, "order": 0.36}, {"bond": "B–C", "length_Å": 1.8, "order": 0.62}], "forming": [{"bond": "C–H", "length_Å": 1.395, "order": 0.28}, {"bond": "B–O", "length_Å": 1.616, "order": 0.64}], "moving_hydrogen's_intrinsic_charge_e": 0.4, "centre's_intrinsic_charge_e": 0.3, "atoms_Å": "B 0.000 0.000 0.000; C -1.175 -1.879 1.856; C -1.319 -0.577 1.080; H -2.142 -2.242 2.211; H -0.738 -2.659 1.231; H -0.528 -1.764 2.728; H -1.943 -0.729 0.196; H -1.872 0.176 1.659; C 0.540 1.932 -1.663; C -0.543 1.244 -0.837; H 0.161 2.811 -2.190; H 0.956 1.254 -2.411; H 1.377 2.265 -1.042; H -1.344 0.909 -1.507; H -1.020 1.978 -0.173; C -0.205 -1.930 -1.764; C 0.680 -1.227 -0.742; H -0.565 -1.234 -2.526; H 0.323 -2.734 -2.282; H -1.086 -2.376 -1.294; H 1.573 -0.833 -1.243; H 1.062 -1.952 -0.016; O 0.988 0.502 1.177; H -0.132 0.075 1.418; H 0.970 1.462 1.213"}}, "rates": {"method": "Transition-state theory for this one path, with no tunnelling or recrossing, for a free precursor molecule in 100 Pa of the co-reactant. It's capped where the step or its reverse would outrun the collisions of hard spheres 5 Å across. Where the two bind by over about 90 kJ/mol, most of the precursor can be held as their complex, and reacts more slowly than this. It's the forward rate alone, in the high-pressure limit, so a small molecule at a reactor's pressure can be far slower, and a surface far faster. The rates aren't checked against measurements, and an error of 10 kJ/mol changes one 8-fold at 300 °C. The methods share their entropies, whose error can be tenfold too, and isn't in the spread.", "200 °C": {"log10_of_the_rate_per_s": {"ωB97M-V": -7.8, "PBE0-D3(BJ)": -6.5, "r²SCAN-D4": -6.1, "ωB97M(2)": -7.9, "CCSD(T)": -8.0}, "spread_across_methods_in_powers_of_ten": 1.8, "in_ωB97M-V": {"set_by": "the saddle", "ΔH_kJ_per_mol": 86, "log10_of_the_prefactor_of_exp(−ΔH/RT)_per_s": 1.7}}, "300 °C": {"log10_of_the_rate_per_s": {"ωB97M-V": -6.0, "PBE0-D3(BJ)": -5.0, "r²SCAN-D4": -4.6, "ωB97M(2)": -6.1, "CCSD(T)": -6.2}, "spread_across_methods_in_powers_of_ten": 1.5, "in_ωB97M-V": {"set_by": "the saddle", "ΔH_kJ_per_mol": 86, "log10_of_the_prefactor_of_exp(−ΔH/RT)_per_s": 1.8}}, "400 °C": {"log10_of_the_rate_per_s": {"ωB97M-V": -4.7, "PBE0-D3(BJ)": -3.9, "r²SCAN-D4": -3.6, "ωB97M(2)": -4.9, "CCSD(T)": -4.9}, "spread_across_methods_in_powers_of_ten": 1.3, "in_ωB97M-V": {"set_by": "the saddle", "ΔH_kJ_per_mol": 86, "log10_of_the_prefactor_of_exp(−ΔH/RT)_per_s": 2.0}}}, "species": [{"species": "BEt3", "name": "triethylborane", "formula": "C6H15B", "spin": "singlet", "starts_relaxed": {"by the learned potential": 40, "by DFT, until clearly higher": 3}, "in_PBE0-D3(BJ)": {"bonds_to_the_centre": [{"ligand": "Et", "count": 3, "distances_Å": {"B–C": 1.572}, "bond_order": 1.02, "relaxed_force_constant_N_per_m": 358, "ligand's_intrinsic_charge_e": -0.12}], "angles_degrees": {"C–B–C": [120]}, "centre's_charge_e": {"intrinsic": 0.37, "Bader": 1.99}, "dipole_moment_D": 0.01, "highest_filled_level_eV": -7.89, "orbital_gap_eV": 7.68, "zero_point_energy_kJ_per_mol": 523.2, "entropy_at_298_K_J_per_mol_K": 398, "strongest_harmonic_infrared_bands_[cm⁻¹,km/mol]": [[1139, 62], [1346, 121], [3001, 75], [3042, 108], [3110, 198]], "atoms_Å": "B 0.000 0.000 0.000; C -2.039 0.482 1.646; C -0.763 -0.289 1.343; H -2.473 0.195 2.606; H -1.859 1.559 1.680; H -2.801 0.311 0.881; H -0.036 -0.152 2.157; H -0.956 -1.371 1.375; C 0.202 1.335 -2.297; C -0.553 1.077 -1.002; H -0.277 2.106 -2.904; H 0.266 0.432 -2.910; H 1.227 1.662 -2.106; H -1.597 0.807 -1.218; H -0.661 2.013 -0.434; C 1.824 -1.834 0.641; C 1.320 -0.783 -0.338; H 1.092 -2.632 0.783; H 2.750 -2.300 0.299; H 2.021 -1.403 1.625; H 1.189 -1.225 -1.336; H 2.098 -0.024 -0.512"}}, {"species": "H2O", "name": "water", "formula": "H2O", "smiles": "O", "spin": "singlet"}, {"species": "BEt2(OH)", "name": "diethyl(hydroxy)borane", "formula": "C4H11BO", "spin": "singlet", "starts_relaxed": {"by the learned potential": 32, "by DFT, until clearly higher": 3}, "in_PBE0-D3(BJ)": {"bonds_to_the_centre": [{"ligand": "Et", "count": 2, "distances_Å": {"B–C": 1.573}, "bond_order": 0.98, "relaxed_force_constant_N_per_m": 368, "ligand's_intrinsic_charge_e": -0.14}, {"ligand": "OH", "count": 1, "distances_Å": {"B–O": 1.363}, "bond_order": 1.23, "relaxed_force_constant_N_per_m": 623, "ligand's_intrinsic_charge_e": -0.18}], "angles_degrees": {"C–B–C": [122], "C–B–O": [118, 121]}, "centre's_charge_e": {"intrinsic": 0.47, "Bader": 2.11}, "dipole_moment_D": 1.56, "highest_filled_level_eV": -7.94, "orbital_gap_eV": 7.65, "zero_point_energy_kJ_per_mol": 394.3, "entropy_at_298_K_J_per_mol_K": 367, "strongest_harmonic_infrared_bands_[cm⁻¹,km/mol]": [[1172, 110], [1359, 186], [1382, 123], [3030, 52], [3113, 60]], "atoms_Å": "B 0.000 0.000 0.000; C 1.168 -0.371 -2.329; C 0.101 -0.818 -1.340; H 1.011 0.664 -2.639; H 1.177 -0.991 -3.228; H 2.163 -0.417 -1.882; H -0.889 -0.807 -1.815; H 0.247 -1.873 -1.072; C -1.065 0.515 2.359; C -1.086 -0.338 1.097; H -0.110 0.431 2.887; H -1.843 0.224 3.068; H -1.226 1.574 2.133; H -2.072 -0.279 0.620; H -0.982 -1.399 1.358; O 0.888 1.017 0.186; H 0.768 1.466 1.025"}}, {"species": "C2H6", "name": "ethane", "formula": "C2H6", "smiles": "CC", "spin": "singlet"}], "run_times": ["search over shapes, conformers and spins, with the learned potential OrbMol-v2, 4 runs (3 to 22 atoms): 12 to 121 s each on 4 vCPUs (AMD EPYC, Intel Xeon).", "PBE0-D3(BJ) relaxations and vibrations, in the DFT code, 2 runs (17 to 22 atoms): 37 to 53 s each on 8 vCPUs (AMD EPYC).", "single points in four functionals, with PBE0's charges and bond orders, in the DFT code, 3 runs (17 to 25 atoms): 44 to 72 s each on 8 vCPUs (AMD EPYC).", "PBE0-D3(BJ) relaxations and vibrations, in the DFT code, 2 runs (3 to 8 atoms): 7 to 12 s each on 4 vCPUs (AMD EPYC).", "single points in four functionals, with PBE0's charges and bond orders, in the DFT code, 2 runs (3 to 8 atoms): 13 to 19 s each on 4 vCPUs (AMD EPYC).", "CCSD(T) in a triple-zeta basis, and MP2 in a quadruple-zeta one, in the DFT code, 2 runs (17 to 22 atoms): 53 to 252 s each on 16 vCPUs (AMD EPYC).", "CCSD(T) in a triple-zeta basis, and MP2 in a quadruple-zeta one, in the DFT code, 2 runs (3 to 8 atoms): 3 to 8 s each on 4 vCPUs (AMD EPYC).", "search for the saddle point, with the learned potential OrbMol-v2 (25 atoms): 467 s on 4 vCPUs (AMD EPYC).", "PBE0-D3(BJ) saddle search and vibrations, in the DFT code (25 atoms): 63 s on 8 vCPUs (AMD EPYC).", "CCSD(T) in a triple-zeta basis, and MP2 in a quadruple-zeta one, in the DFT code (25 atoms): 280 s on 32 vCPUs (AMD EPYC)."]}